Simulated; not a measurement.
{"series": "O K edges: oxygen vacancies in amorphous In–Ga–Zn oxides with Ga:Zn = 1:3", "what_changes": "In's share of the cations, and the rate of cooling where the members' names differ in it", "about": "These values are gathered from the members' own records, and the series may have further members that aren't given here. A pair of members is compared in the methods that have both. The methods disagree on it if two put it in opposite orders, each by more than any stated margin, and it's otherwise too close to tell if one is within that margin. Signs are counted likewise. A percentage is null where the mean size is within the margin. Agreement between methods doesn't show that they're right.", "quantities": [{"quantity": "the mean over a film of the change from the perfect film in the edge of the most changed O within 4 Å at charge +2, in eV", "methods_and_checks": ["Plane-wave PAW DFT in VASP 6.6.1, with the potentials In_d, Ga_d_GW, Zn, O and H, at 450 eV, in a periodic amorphous cell of about 72 metal atoms, made self-consistent at the one k-point (¼, ¼, ¼). Each run begins with a rough one in PBEsol, which in a charged cell gives a BRMIX warning, as it starts from neutral atoms. Every run is a single point at a structure that r²SCAN relaxed in our DFT code, in a cell that a learned potential had quenched. A defect's structure is a minimum from a search about one site. It needn't be the lowest there, nor its charge the stable one. The cell has one defect for about 100 O, and a uniform background cancels any charge. Its O are matched to the perfect film's by the least movement, which also names any vacant site, and a distance from the defect is from the nearest of that site and its H. The O K edge is the absorption of X-rays by one O's 1s electron, in the dipole approximation, as the mean of three polarisations. The cell is made self-consistent, without spin, with a whole 1s electron or half of one taken from that O and from the cell, in the meta-GGA r²SCAN or LAK. With that density held, the empty levels are found at four special k-points. A line's energy is its level, plus the cost in total energy of the whole hole in the same functional, plus one constant for each method, which puts crystalline ZnO's highest peak at 537.6 eV, the median of seven published spectra, which span 1.1 eV. Lines are Gaussians, 1 eV wide at half height, and there are no vibrations or excitations of a second electron. Everything is for 528 to 548 eV. The edge is where the cross-section first reaches 0.25 Mb, the mean energy is weighted by it, and a peak is a maximum that stands out by 3% of the highest. An initial-state shift is the depth of r²SCAN's 1s level with no hole, less the mean in the perfect cell. For that, the levels of the half of the atoms that lie furthest from the defect are aligned with the perfect cell's. The O is the hydroxyl's, or at a vacancy the one within 4 Å whose level the vacancy changes most, up or down. It's compared with the O at the same site of the perfect film. A film's spectrum would be the mean over all its O. In, Ga and Zn count as bonded to O within 2.65, 2.35 and 2.5 Å, and to H within 2.45, 2.2 and 2.25, and H to O within 1.3. At three sites in r²SCAN with a whole hole, a 3×3×3 mesh in place of the four k-points changed the cross-section by 1% on average, and moved the edge and peaks by at most 0.1 eV, though a faint peak can come or go. No larger cell was tried, and no second code has repeated a spectrum. Six measured peaks of crystalline β-Ga₂O₃, In₂O₃ and Mg(OH)₂ were compared with our nearest ones. On the scale that we had fixed beforehand, from the highest peaks of ZnO and MgO, r²SCAN's with a whole hole were 1.0 eV off on average, or 30% of the peaks' spacing, which misses our bar of 15%. That matched different peaks of MgO, so after seeing the spectra we set the scale here on ZnO alone. On it the miss is 0.5 eV (15%) with a whole hole in either functional, which is no fresh test. Half a hole does as well on the oxides, but gives no separate first peak in the hydroxide. The heights weren't checked, and we found no measured spectrum of a film like these or of a defect. Sites with no such form, which can be most of them, give no value. Two sites that lead to one form count once, and a quantity is over those that have it in all its methods. The methods share their atoms, so they can agree on a difference that is only the sample's scatter."], "members": [{"member": "In:Ga:Zn = 2:1:3, cooled at 10 K/ps", "note": "Over 30 values, with a standard error of about 0.07. In 10, the form leaves a lasting rearrangement of the film. In 6, the form lies over another that a wider search found at its site.", "r²SCAN, whole hole": -0.15, "r²SCAN, half a hole": -0.19, "LAK, whole hole": -0.2}, {"member": "In:Ga:Zn = 5:1:3, cooled at 10 K/ps", "note": "Over 27 values, with a standard error of about 0.08. In 13, the form leaves a lasting rearrangement of the film. In 1, the form relaxes to another structure in HSE06. In 7, the form lies over another that a wider search found at its site.", "r²SCAN, whole hole": -0.2, "r²SCAN, half a hole": -0.25, "LAK, whole hole": -0.25}], "agreement": {"margin": 0.11, "all methods": {"on_each_member's_sign": {"agree": 2, "disagree": 0}, "on_each_pair's_order": {"agree": 0, "disagree": 0, "too_close_to_tell": 1}}, "r²SCAN, half a hole against r²SCAN, whole hole": {"on_each_member's_sign": {"agree": 2, "disagree": 0}, "on_each_pair's_order": {"agree": 0, "disagree": 0, "too_close_to_tell": 1}, "mean_difference": -0.045, "mean_absolute_difference_as_percent_of_the_mean_size": 25.7, "mean_absolute_difference_in_changes_between_members_as_percent_of_their_mean_size": null}, "LAK, whole hole against r²SCAN, whole hole": {"on_each_member's_sign": {"agree": 2, "disagree": 0}, "on_each_pair's_order": {"agree": 0, "disagree": 0, "too_close_to_tell": 1}, "mean_difference": -0.05, "mean_absolute_difference_as_percent_of_the_mean_size": 28.6, "mean_absolute_difference_in_changes_between_members_as_percent_of_their_mean_size": null}}}, {"quantity": "the mean over a film of the change from the perfect film in the edge of the most changed O within 4 Å at charge 0, in eV", "methods_and_checks": ["Plane-wave PAW DFT in VASP 6.6.1, with the potentials In_d, Ga_d_GW, Zn, O and H, at 450 eV, in a periodic amorphous cell of about 72 metal atoms, made self-consistent at the one k-point (¼, ¼, ¼). Each run begins with a rough one in PBEsol, which in a charged cell gives a BRMIX warning, as it starts from neutral atoms. Every run is a single point at a structure that r²SCAN relaxed in our DFT code, in a cell that a learned potential had quenched. A defect's structure is a minimum from a search about one site. It needn't be the lowest there, nor its charge the stable one. The cell has one defect for about 100 O, and a uniform background cancels any charge. Its O are matched to the perfect film's by the least movement, which also names any vacant site, and a distance from the defect is from the nearest of that site and its H. The O K edge is the absorption of X-rays by one O's 1s electron, in the dipole approximation, as the mean of three polarisations. The cell is made self-consistent, without spin, with a whole 1s electron or half of one taken from that O and from the cell, in the meta-GGA r²SCAN or LAK. With that density held, the empty levels are found at four special k-points. A line's energy is its level, plus the cost in total energy of the whole hole in the same functional, plus one constant for each method, which puts crystalline ZnO's highest peak at 537.6 eV, the median of seven published spectra, which span 1.1 eV. Lines are Gaussians, 1 eV wide at half height, and there are no vibrations or excitations of a second electron. Everything is for 528 to 548 eV. The edge is where the cross-section first reaches 0.25 Mb, the mean energy is weighted by it, and a peak is a maximum that stands out by 3% of the highest. An initial-state shift is the depth of r²SCAN's 1s level with no hole, less the mean in the perfect cell. For that, the levels of the half of the atoms that lie furthest from the defect are aligned with the perfect cell's. The O is the hydroxyl's, or at a vacancy the one within 4 Å whose level the vacancy changes most, up or down. It's compared with the O at the same site of the perfect film. A film's spectrum would be the mean over all its O. In, Ga and Zn count as bonded to O within 2.65, 2.35 and 2.5 Å, and to H within 2.45, 2.2 and 2.25, and H to O within 1.3. At three sites in r²SCAN with a whole hole, a 3×3×3 mesh in place of the four k-points changed the cross-section by 1% on average, and moved the edge and peaks by at most 0.1 eV, though a faint peak can come or go. No larger cell was tried, and no second code has repeated a spectrum. Six measured peaks of crystalline β-Ga₂O₃, In₂O₃ and Mg(OH)₂ were compared with our nearest ones. On the scale that we had fixed beforehand, from the highest peaks of ZnO and MgO, r²SCAN's with a whole hole were 1.0 eV off on average, or 30% of the peaks' spacing, which misses our bar of 15%. That matched different peaks of MgO, so after seeing the spectra we set the scale here on ZnO alone. On it the miss is 0.5 eV (15%) with a whole hole in either functional, which is no fresh test. Half a hole does as well on the oxides, but gives no separate first peak in the hydroxide. The heights weren't checked, and we found no measured spectrum of a film like these or of a defect. Sites with no such form, which can be most of them, give no value. Two sites that lead to one form count once, and a quantity is over those that have it in all its methods. The methods share their atoms, so they can agree on a difference that is only the sample's scatter."], "members": [{"member": "In:Ga:Zn = 2:1:3, cooled at 10 K/ps", "note": "Over 27 values, with a standard error of about 0.06. In 5, the form leaves a lasting rearrangement of the film. In 7, the form is shallow in r²SCAN, and may ionise in a larger cell.", "r²SCAN, whole hole": -0.35, "r²SCAN, half a hole": -0.46, "LAK, whole hole": -0.36}, {"member": "In:Ga:Zn = 5:1:3, cooled at 10 K/ps", "note": "Over 21 values, with a standard error of about 0.07. In 5, the form is shallow in r²SCAN, and may ionise in a larger cell. In 3, the form relaxes to another structure in HSE06.", "r²SCAN, whole hole": -0.35, "r²SCAN, half a hole": -0.45, "LAK, whole hole": -0.34}], "agreement": {"margin": 0.1, "all methods": {"on_each_member's_sign": {"agree": 2, "disagree": 0}, "on_each_pair's_order": {"agree": 0, "disagree": 0, "too_close_to_tell": 1}}, "r²SCAN, half a hole against r²SCAN, whole hole": {"on_each_member's_sign": {"agree": 2, "disagree": 0}, "on_each_pair's_order": {"agree": 0, "disagree": 0, "too_close_to_tell": 1}, "mean_difference": -0.105, "mean_absolute_difference_as_percent_of_the_mean_size": 30.0, "mean_absolute_difference_in_changes_between_members_as_percent_of_their_mean_size": null}, "LAK, whole hole against r²SCAN, whole hole": {"on_each_member's_sign": {"agree": 2, "disagree": 0}, "on_each_pair's_order": {"agree": 0, "disagree": 0, "too_close_to_tell": 1}, "mean_difference": 0.0, "mean_absolute_difference_as_percent_of_the_mean_size": 2.9, "mean_absolute_difference_in_changes_between_members_as_percent_of_their_mean_size": null}}}, {"quantity": "the mean over a film of the change from the perfect film in the mean energy of the most changed O within 4 Å at charge +2, in eV", "methods_and_checks": ["Plane-wave PAW DFT in VASP 6.6.1, with the potentials In_d, Ga_d_GW, Zn, O and H, at 450 eV, in a periodic amorphous cell of about 72 metal atoms, made self-consistent at the one k-point (¼, ¼, ¼). Each run begins with a rough one in PBEsol, which in a charged cell gives a BRMIX warning, as it starts from neutral atoms. Every run is a single point at a structure that r²SCAN relaxed in our DFT code, in a cell that a learned potential had quenched. A defect's structure is a minimum from a search about one site. It needn't be the lowest there, nor its charge the stable one. The cell has one defect for about 100 O, and a uniform background cancels any charge. Its O are matched to the perfect film's by the least movement, which also names any vacant site, and a distance from the defect is from the nearest of that site and its H. The O K edge is the absorption of X-rays by one O's 1s electron, in the dipole approximation, as the mean of three polarisations. The cell is made self-consistent, without spin, with a whole 1s electron or half of one taken from that O and from the cell, in the meta-GGA r²SCAN or LAK. With that density held, the empty levels are found at four special k-points. A line's energy is its level, plus the cost in total energy of the whole hole in the same functional, plus one constant for each method, which puts crystalline ZnO's highest peak at 537.6 eV, the median of seven published spectra, which span 1.1 eV. Lines are Gaussians, 1 eV wide at half height, and there are no vibrations or excitations of a second electron. Everything is for 528 to 548 eV. The edge is where the cross-section first reaches 0.25 Mb, the mean energy is weighted by it, and a peak is a maximum that stands out by 3% of the highest. An initial-state shift is the depth of r²SCAN's 1s level with no hole, less the mean in the perfect cell. For that, the levels of the half of the atoms that lie furthest from the defect are aligned with the perfect cell's. The O is the hydroxyl's, or at a vacancy the one within 4 Å whose level the vacancy changes most, up or down. It's compared with the O at the same site of the perfect film. A film's spectrum would be the mean over all its O. In, Ga and Zn count as bonded to O within 2.65, 2.35 and 2.5 Å, and to H within 2.45, 2.2 and 2.25, and H to O within 1.3. At three sites in r²SCAN with a whole hole, a 3×3×3 mesh in place of the four k-points changed the cross-section by 1% on average, and moved the edge and peaks by at most 0.1 eV, though a faint peak can come or go. No larger cell was tried, and no second code has repeated a spectrum. Six measured peaks of crystalline β-Ga₂O₃, In₂O₃ and Mg(OH)₂ were compared with our nearest ones. On the scale that we had fixed beforehand, from the highest peaks of ZnO and MgO, r²SCAN's with a whole hole were 1.0 eV off on average, or 30% of the peaks' spacing, which misses our bar of 15%. That matched different peaks of MgO, so after seeing the spectra we set the scale here on ZnO alone. On it the miss is 0.5 eV (15%) with a whole hole in either functional, which is no fresh test. Half a hole does as well on the oxides, but gives no separate first peak in the hydroxide. The heights weren't checked, and we found no measured spectrum of a film like these or of a defect. Sites with no such form, which can be most of them, give no value. Two sites that lead to one form count once, and a quantity is over those that have it in all its methods. The methods share their atoms, so they can agree on a difference that is only the sample's scatter."], "members": [{"member": "In:Ga:Zn = 2:1:3, cooled at 10 K/ps", "note": "Over 30 values, with a standard error of about 0.05. In 10, the form leaves a lasting rearrangement of the film. In 6, the form lies over another that a wider search found at its site.", "r²SCAN, whole hole": -0.06, "r²SCAN, half a hole": -0.1, "LAK, whole hole": -0.07}, {"member": "In:Ga:Zn = 5:1:3, cooled at 10 K/ps", "note": "Over 27 values, with a standard error of about 0.05. In 13, the form leaves a lasting rearrangement of the film. In 1, the form relaxes to another structure in HSE06. In 7, the form lies over another that a wider search found at its site.", "r²SCAN, whole hole": 0.02, "r²SCAN, half a hole": -0.03, "LAK, whole hole": 0.0}], "agreement": {"margin": 0.07, "all methods": {"on_each_member's_sign": {"agree": 0, "disagree": 0, "too_close_to_tell": 2}, "on_each_pair's_order": {"agree": 0, "disagree": 0, "too_close_to_tell": 1}}, "r²SCAN, half a hole against r²SCAN, whole hole": {"on_each_member's_sign": {"agree": 0, "disagree": 0, "too_close_to_tell": 2}, "on_each_pair's_order": {"agree": 0, "disagree": 0, "too_close_to_tell": 1}, "mean_difference": -0.045, "mean_absolute_difference_as_percent_of_the_mean_size": null, "mean_absolute_difference_in_changes_between_members_as_percent_of_their_mean_size": 12.5}, "LAK, whole hole against r²SCAN, whole hole": {"on_each_member's_sign": {"agree": 0, "disagree": 0, "too_close_to_tell": 2}, "on_each_pair's_order": {"agree": 0, "disagree": 0, "too_close_to_tell": 1}, "mean_difference": -0.015, "mean_absolute_difference_as_percent_of_the_mean_size": null, "mean_absolute_difference_in_changes_between_members_as_percent_of_their_mean_size": 12.5}}}, {"quantity": "the mean over a film of the change from the perfect film in the mean energy of the most changed O within 4 Å at charge 0, in eV", "methods_and_checks": ["Plane-wave PAW DFT in VASP 6.6.1, with the potentials In_d, Ga_d_GW, Zn, O and H, at 450 eV, in a periodic amorphous cell of about 72 metal atoms, made self-consistent at the one k-point (¼, ¼, ¼). Each run begins with a rough one in PBEsol, which in a charged cell gives a BRMIX warning, as it starts from neutral atoms. Every run is a single point at a structure that r²SCAN relaxed in our DFT code, in a cell that a learned potential had quenched. A defect's structure is a minimum from a search about one site. It needn't be the lowest there, nor its charge the stable one. The cell has one defect for about 100 O, and a uniform background cancels any charge. Its O are matched to the perfect film's by the least movement, which also names any vacant site, and a distance from the defect is from the nearest of that site and its H. The O K edge is the absorption of X-rays by one O's 1s electron, in the dipole approximation, as the mean of three polarisations. The cell is made self-consistent, without spin, with a whole 1s electron or half of one taken from that O and from the cell, in the meta-GGA r²SCAN or LAK. With that density held, the empty levels are found at four special k-points. A line's energy is its level, plus the cost in total energy of the whole hole in the same functional, plus one constant for each method, which puts crystalline ZnO's highest peak at 537.6 eV, the median of seven published spectra, which span 1.1 eV. Lines are Gaussians, 1 eV wide at half height, and there are no vibrations or excitations of a second electron. Everything is for 528 to 548 eV. The edge is where the cross-section first reaches 0.25 Mb, the mean energy is weighted by it, and a peak is a maximum that stands out by 3% of the highest. An initial-state shift is the depth of r²SCAN's 1s level with no hole, less the mean in the perfect cell. For that, the levels of the half of the atoms that lie furthest from the defect are aligned with the perfect cell's. The O is the hydroxyl's, or at a vacancy the one within 4 Å whose level the vacancy changes most, up or down. It's compared with the O at the same site of the perfect film. A film's spectrum would be the mean over all its O. In, Ga and Zn count as bonded to O within 2.65, 2.35 and 2.5 Å, and to H within 2.45, 2.2 and 2.25, and H to O within 1.3. At three sites in r²SCAN with a whole hole, a 3×3×3 mesh in place of the four k-points changed the cross-section by 1% on average, and moved the edge and peaks by at most 0.1 eV, though a faint peak can come or go. No larger cell was tried, and no second code has repeated a spectrum. Six measured peaks of crystalline β-Ga₂O₃, In₂O₃ and Mg(OH)₂ were compared with our nearest ones. On the scale that we had fixed beforehand, from the highest peaks of ZnO and MgO, r²SCAN's with a whole hole were 1.0 eV off on average, or 30% of the peaks' spacing, which misses our bar of 15%. That matched different peaks of MgO, so after seeing the spectra we set the scale here on ZnO alone. On it the miss is 0.5 eV (15%) with a whole hole in either functional, which is no fresh test. Half a hole does as well on the oxides, but gives no separate first peak in the hydroxide. The heights weren't checked, and we found no measured spectrum of a film like these or of a defect. Sites with no such form, which can be most of them, give no value. Two sites that lead to one form count once, and a quantity is over those that have it in all its methods. The methods share their atoms, so they can agree on a difference that is only the sample's scatter."], "members": [{"member": "In:Ga:Zn = 2:1:3, cooled at 10 K/ps", "note": "Over 27 values, with a standard error of about 0.03. In 5, the form leaves a lasting rearrangement of the film. In 7, the form is shallow in r²SCAN, and may ionise in a larger cell.", "r²SCAN, whole hole": -0.08, "r²SCAN, half a hole": -0.19, "LAK, whole hole": -0.09}, {"member": "In:Ga:Zn = 5:1:3, cooled at 10 K/ps", "note": "Over 21 values, with a standard error of about 0.04. In 5, the form is shallow in r²SCAN, and may ionise in a larger cell. In 3, the form relaxes to another structure in HSE06.", "r²SCAN, whole hole": -0.03, "r²SCAN, half a hole": -0.1, "LAK, whole hole": -0.03}], "agreement": {"margin": 0.06, "all methods": {"on_each_member's_sign": {"agree": 1, "disagree": 0, "too_close_to_tell": 1}, "on_each_pair's_order": {"agree": 0, "disagree": 0, "too_close_to_tell": 1}}, "r²SCAN, half a hole against r²SCAN, whole hole": {"on_each_member's_sign": {"agree": 1, "disagree": 0, "too_close_to_tell": 1}, "on_each_pair's_order": {"agree": 0, "disagree": 0, "too_close_to_tell": 1}, "mean_difference": -0.09, "mean_absolute_difference_as_percent_of_the_mean_size": null, "mean_absolute_difference_in_changes_between_members_as_percent_of_their_mean_size": null}, "LAK, whole hole against r²SCAN, whole hole": {"on_each_member's_sign": {"agree": 1, "disagree": 0, "too_close_to_tell": 1}, "on_each_pair's_order": {"agree": 0, "disagree": 0, "too_close_to_tell": 1}, "mean_difference": -0.005, "mean_absolute_difference_as_percent_of_the_mean_size": null, "mean_absolute_difference_in_changes_between_members_as_percent_of_their_mean_size": null}}}, {"quantity": "the mean over a film of the edge of the most changed O within 4 Å at charge +2, in eV", "methods_and_checks": ["Plane-wave PAW DFT in VASP 6.6.1, with the potentials In_d, Ga_d_GW, Zn, O and H, at 450 eV, in a periodic amorphous cell of about 72 metal atoms, made self-consistent at the one k-point (¼, ¼, ¼). Each run begins with a rough one in PBEsol, which in a charged cell gives a BRMIX warning, as it starts from neutral atoms. Every run is a single point at a structure that r²SCAN relaxed in our DFT code, in a cell that a learned potential had quenched. A defect's structure is a minimum from a search about one site. It needn't be the lowest there, nor its charge the stable one. The cell has one defect for about 100 O, and a uniform background cancels any charge. Its O are matched to the perfect film's by the least movement, which also names any vacant site, and a distance from the defect is from the nearest of that site and its H. The O K edge is the absorption of X-rays by one O's 1s electron, in the dipole approximation, as the mean of three polarisations. The cell is made self-consistent, without spin, with a whole 1s electron or half of one taken from that O and from the cell, in the meta-GGA r²SCAN or LAK. With that density held, the empty levels are found at four special k-points. A line's energy is its level, plus the cost in total energy of the whole hole in the same functional, plus one constant for each method, which puts crystalline ZnO's highest peak at 537.6 eV, the median of seven published spectra, which span 1.1 eV. Lines are Gaussians, 1 eV wide at half height, and there are no vibrations or excitations of a second electron. Everything is for 528 to 548 eV. The edge is where the cross-section first reaches 0.25 Mb, the mean energy is weighted by it, and a peak is a maximum that stands out by 3% of the highest. An initial-state shift is the depth of r²SCAN's 1s level with no hole, less the mean in the perfect cell. For that, the levels of the half of the atoms that lie furthest from the defect are aligned with the perfect cell's. The O is the hydroxyl's, or at a vacancy the one within 4 Å whose level the vacancy changes most, up or down. It's compared with the O at the same site of the perfect film. A film's spectrum would be the mean over all its O. In, Ga and Zn count as bonded to O within 2.65, 2.35 and 2.5 Å, and to H within 2.45, 2.2 and 2.25, and H to O within 1.3. At three sites in r²SCAN with a whole hole, a 3×3×3 mesh in place of the four k-points changed the cross-section by 1% on average, and moved the edge and peaks by at most 0.1 eV, though a faint peak can come or go. No larger cell was tried, and no second code has repeated a spectrum. Six measured peaks of crystalline β-Ga₂O₃, In₂O₃ and Mg(OH)₂ were compared with our nearest ones. On the scale that we had fixed beforehand, from the highest peaks of ZnO and MgO, r²SCAN's with a whole hole were 1.0 eV off on average, or 30% of the peaks' spacing, which misses our bar of 15%. That matched different peaks of MgO, so after seeing the spectra we set the scale here on ZnO alone. On it the miss is 0.5 eV (15%) with a whole hole in either functional, which is no fresh test. Half a hole does as well on the oxides, but gives no separate first peak in the hydroxide. The heights weren't checked, and we found no measured spectrum of a film like these or of a defect. Sites with no such form, which can be most of them, give no value. Two sites that lead to one form count once, and a quantity is over those that have it in all its methods. The methods share their atoms, so they can agree on a difference that is only the sample's scatter."], "members": [{"member": "In:Ga:Zn = 2:1:3, cooled at 10 K/ps", "note": "Over 30 values, with a standard error of about 0.08. In 10, the form leaves a lasting rearrangement of the film. In 6, the form lies over another that a wider search found at its site.", "r²SCAN, whole hole": 531.68, "r²SCAN, half a hole": 531.5, "LAK, whole hole": 531.57}, {"member": "In:Ga:Zn = 5:1:3, cooled at 10 K/ps", "note": "Over 27 values, with a standard error of about 0.07. In 13, the form leaves a lasting rearrangement of the film. In 1, the form relaxes to another structure in HSE06. In 7, the form lies over another that a wider search found at its site.", "r²SCAN, whole hole": 531.56, "r²SCAN, half a hole": 531.39, "LAK, whole hole": 531.45}], "agreement": {"margin": 0.12, "all methods": {"on_each_member's_sign": {"agree": 2, "disagree": 0}, "on_each_pair's_order": {"agree": 0, "disagree": 0, "too_close_to_tell": 1}}, "r²SCAN, half a hole against r²SCAN, whole hole": {"on_each_member's_sign": {"agree": 2, "disagree": 0}, "on_each_pair's_order": {"agree": 0, "disagree": 0, "too_close_to_tell": 1}, "mean_difference": -0.175, "mean_absolute_difference_as_percent_of_the_mean_size": 0.0, "mean_absolute_difference_in_changes_between_members_as_percent_of_their_mean_size": 8.3}, "LAK, whole hole against r²SCAN, whole hole": {"on_each_member's_sign": {"agree": 2, "disagree": 0}, "on_each_pair's_order": {"agree": 0, "disagree": 0, "too_close_to_tell": 1}, "mean_difference": -0.11, "mean_absolute_difference_as_percent_of_the_mean_size": 0.0, "mean_absolute_difference_in_changes_between_members_as_percent_of_their_mean_size": 0.0}}}, {"quantity": "the mean over a film of the edge of the most changed O within 4 Å at charge 0, in eV", "methods_and_checks": ["Plane-wave PAW DFT in VASP 6.6.1, with the potentials In_d, Ga_d_GW, Zn, O and H, at 450 eV, in a periodic amorphous cell of about 72 metal atoms, made self-consistent at the one k-point (¼, ¼, ¼). Each run begins with a rough one in PBEsol, which in a charged cell gives a BRMIX warning, as it starts from neutral atoms. Every run is a single point at a structure that r²SCAN relaxed in our DFT code, in a cell that a learned potential had quenched. A defect's structure is a minimum from a search about one site. It needn't be the lowest there, nor its charge the stable one. The cell has one defect for about 100 O, and a uniform background cancels any charge. Its O are matched to the perfect film's by the least movement, which also names any vacant site, and a distance from the defect is from the nearest of that site and its H. The O K edge is the absorption of X-rays by one O's 1s electron, in the dipole approximation, as the mean of three polarisations. The cell is made self-consistent, without spin, with a whole 1s electron or half of one taken from that O and from the cell, in the meta-GGA r²SCAN or LAK. With that density held, the empty levels are found at four special k-points. A line's energy is its level, plus the cost in total energy of the whole hole in the same functional, plus one constant for each method, which puts crystalline ZnO's highest peak at 537.6 eV, the median of seven published spectra, which span 1.1 eV. Lines are Gaussians, 1 eV wide at half height, and there are no vibrations or excitations of a second electron. Everything is for 528 to 548 eV. The edge is where the cross-section first reaches 0.25 Mb, the mean energy is weighted by it, and a peak is a maximum that stands out by 3% of the highest. An initial-state shift is the depth of r²SCAN's 1s level with no hole, less the mean in the perfect cell. For that, the levels of the half of the atoms that lie furthest from the defect are aligned with the perfect cell's. The O is the hydroxyl's, or at a vacancy the one within 4 Å whose level the vacancy changes most, up or down. It's compared with the O at the same site of the perfect film. A film's spectrum would be the mean over all its O. In, Ga and Zn count as bonded to O within 2.65, 2.35 and 2.5 Å, and to H within 2.45, 2.2 and 2.25, and H to O within 1.3. At three sites in r²SCAN with a whole hole, a 3×3×3 mesh in place of the four k-points changed the cross-section by 1% on average, and moved the edge and peaks by at most 0.1 eV, though a faint peak can come or go. No larger cell was tried, and no second code has repeated a spectrum. Six measured peaks of crystalline β-Ga₂O₃, In₂O₃ and Mg(OH)₂ were compared with our nearest ones. On the scale that we had fixed beforehand, from the highest peaks of ZnO and MgO, r²SCAN's with a whole hole were 1.0 eV off on average, or 30% of the peaks' spacing, which misses our bar of 15%. That matched different peaks of MgO, so after seeing the spectra we set the scale here on ZnO alone. On it the miss is 0.5 eV (15%) with a whole hole in either functional, which is no fresh test. Half a hole does as well on the oxides, but gives no separate first peak in the hydroxide. The heights weren't checked, and we found no measured spectrum of a film like these or of a defect. Sites with no such form, which can be most of them, give no value. Two sites that lead to one form count once, and a quantity is over those that have it in all its methods. The methods share their atoms, so they can agree on a difference that is only the sample's scatter."], "members": [{"member": "In:Ga:Zn = 2:1:3, cooled at 10 K/ps", "note": "Over 27 values, with a standard error of about 0.08. In 5, the form leaves a lasting rearrangement of the film. In 7, the form is shallow in r²SCAN, and may ionise in a larger cell.", "r²SCAN, whole hole": 531.61, "r²SCAN, half a hole": 531.36, "LAK, whole hole": 531.55}, {"member": "In:Ga:Zn = 5:1:3, cooled at 10 K/ps", "note": "Over 21 values, with a standard error of about 0.10. In 5, the form is shallow in r²SCAN, and may ionise in a larger cell. In 3, the form relaxes to another structure in HSE06.", "r²SCAN, whole hole": 531.57, "r²SCAN, half a hole": 531.34, "LAK, whole hole": 531.53}], "agreement": {"margin": 0.14, "all methods": {"on_each_member's_sign": {"agree": 2, "disagree": 0}, "on_each_pair's_order": {"agree": 0, "disagree": 0, "too_close_to_tell": 1}}, "r²SCAN, half a hole against r²SCAN, whole hole": {"on_each_member's_sign": {"agree": 2, "disagree": 0}, "on_each_pair's_order": {"agree": 0, "disagree": 0, "too_close_to_tell": 1}, "mean_difference": -0.24, "mean_absolute_difference_as_percent_of_the_mean_size": 0.0, "mean_absolute_difference_in_changes_between_members_as_percent_of_their_mean_size": null}, "LAK, whole hole against r²SCAN, whole hole": {"on_each_member's_sign": {"agree": 2, "disagree": 0}, "on_each_pair's_order": {"agree": 0, "disagree": 0, "too_close_to_tell": 1}, "mean_difference": -0.05, "mean_absolute_difference_as_percent_of_the_mean_size": 0.0, "mean_absolute_difference_in_changes_between_members_as_percent_of_their_mean_size": null}}}, {"quantity": "the mean over a film of the mean energy of the most changed O within 4 Å at charge +2, in eV", "methods_and_checks": ["Plane-wave PAW DFT in VASP 6.6.1, with the potentials In_d, Ga_d_GW, Zn, O and H, at 450 eV, in a periodic amorphous cell of about 72 metal atoms, made self-consistent at the one k-point (¼, ¼, ¼). Each run begins with a rough one in PBEsol, which in a charged cell gives a BRMIX warning, as it starts from neutral atoms. Every run is a single point at a structure that r²SCAN relaxed in our DFT code, in a cell that a learned potential had quenched. A defect's structure is a minimum from a search about one site. It needn't be the lowest there, nor its charge the stable one. The cell has one defect for about 100 O, and a uniform background cancels any charge. Its O are matched to the perfect film's by the least movement, which also names any vacant site, and a distance from the defect is from the nearest of that site and its H. The O K edge is the absorption of X-rays by one O's 1s electron, in the dipole approximation, as the mean of three polarisations. The cell is made self-consistent, without spin, with a whole 1s electron or half of one taken from that O and from the cell, in the meta-GGA r²SCAN or LAK. With that density held, the empty levels are found at four special k-points. A line's energy is its level, plus the cost in total energy of the whole hole in the same functional, plus one constant for each method, which puts crystalline ZnO's highest peak at 537.6 eV, the median of seven published spectra, which span 1.1 eV. Lines are Gaussians, 1 eV wide at half height, and there are no vibrations or excitations of a second electron. Everything is for 528 to 548 eV. The edge is where the cross-section first reaches 0.25 Mb, the mean energy is weighted by it, and a peak is a maximum that stands out by 3% of the highest. An initial-state shift is the depth of r²SCAN's 1s level with no hole, less the mean in the perfect cell. For that, the levels of the half of the atoms that lie furthest from the defect are aligned with the perfect cell's. The O is the hydroxyl's, or at a vacancy the one within 4 Å whose level the vacancy changes most, up or down. It's compared with the O at the same site of the perfect film. A film's spectrum would be the mean over all its O. In, Ga and Zn count as bonded to O within 2.65, 2.35 and 2.5 Å, and to H within 2.45, 2.2 and 2.25, and H to O within 1.3. At three sites in r²SCAN with a whole hole, a 3×3×3 mesh in place of the four k-points changed the cross-section by 1% on average, and moved the edge and peaks by at most 0.1 eV, though a faint peak can come or go. No larger cell was tried, and no second code has repeated a spectrum. Six measured peaks of crystalline β-Ga₂O₃, In₂O₃ and Mg(OH)₂ were compared with our nearest ones. On the scale that we had fixed beforehand, from the highest peaks of ZnO and MgO, r²SCAN's with a whole hole were 1.0 eV off on average, or 30% of the peaks' spacing, which misses our bar of 15%. That matched different peaks of MgO, so after seeing the spectra we set the scale here on ZnO alone. On it the miss is 0.5 eV (15%) with a whole hole in either functional, which is no fresh test. Half a hole does as well on the oxides, but gives no separate first peak in the hydroxide. The heights weren't checked, and we found no measured spectrum of a film like these or of a defect. Sites with no such form, which can be most of them, give no value. Two sites that lead to one form count once, and a quantity is over those that have it in all its methods. The methods share their atoms, so they can agree on a difference that is only the sample's scatter."], "members": [{"member": "In:Ga:Zn = 2:1:3, cooled at 10 K/ps", "note": "Over 30 values, with a standard error of about 0.05. In 10, the form leaves a lasting rearrangement of the film. In 6, the form lies over another that a wider search found at its site.", "r²SCAN, whole hole": 538.46, "r²SCAN, half a hole": 538.61, "LAK, whole hole": 538.41}, {"member": "In:Ga:Zn = 5:1:3, cooled at 10 K/ps", "note": "Over 27 values, with a standard error of about 0.05. In 13, the form leaves a lasting rearrangement of the film. In 1, the form relaxes to another structure in HSE06. In 7, the form lies over another that a wider search found at its site.", "r²SCAN, whole hole": 538.38, "r²SCAN, half a hole": 538.53, "LAK, whole hole": 538.33}], "agreement": {"margin": 0.07, "all methods": {"on_each_member's_sign": {"agree": 2, "disagree": 0}, "on_each_pair's_order": {"agree": 1, "disagree": 0}}, "r²SCAN, half a hole against r²SCAN, whole hole": {"on_each_member's_sign": {"agree": 2, "disagree": 0}, "on_each_pair's_order": {"agree": 1, "disagree": 0}, "mean_difference": 0.15, "mean_absolute_difference_as_percent_of_the_mean_size": 0.0, "mean_absolute_difference_in_changes_between_members_as_percent_of_their_mean_size": 0.0}, "LAK, whole hole against r²SCAN, whole hole": {"on_each_member's_sign": {"agree": 2, "disagree": 0}, "on_each_pair's_order": {"agree": 1, "disagree": 0}, "mean_difference": -0.05, "mean_absolute_difference_as_percent_of_the_mean_size": 0.0, "mean_absolute_difference_in_changes_between_members_as_percent_of_their_mean_size": 0.0}}}, {"quantity": "the mean over a film of the mean energy of the most changed O within 4 Å at charge 0, in eV", "methods_and_checks": ["Plane-wave PAW DFT in VASP 6.6.1, with the potentials In_d, Ga_d_GW, Zn, O and H, at 450 eV, in a periodic amorphous cell of about 72 metal atoms, made self-consistent at the one k-point (¼, ¼, ¼). Each run begins with a rough one in PBEsol, which in a charged cell gives a BRMIX warning, as it starts from neutral atoms. Every run is a single point at a structure that r²SCAN relaxed in our DFT code, in a cell that a learned potential had quenched. A defect's structure is a minimum from a search about one site. It needn't be the lowest there, nor its charge the stable one. The cell has one defect for about 100 O, and a uniform background cancels any charge. Its O are matched to the perfect film's by the least movement, which also names any vacant site, and a distance from the defect is from the nearest of that site and its H. The O K edge is the absorption of X-rays by one O's 1s electron, in the dipole approximation, as the mean of three polarisations. The cell is made self-consistent, without spin, with a whole 1s electron or half of one taken from that O and from the cell, in the meta-GGA r²SCAN or LAK. With that density held, the empty levels are found at four special k-points. A line's energy is its level, plus the cost in total energy of the whole hole in the same functional, plus one constant for each method, which puts crystalline ZnO's highest peak at 537.6 eV, the median of seven published spectra, which span 1.1 eV. Lines are Gaussians, 1 eV wide at half height, and there are no vibrations or excitations of a second electron. Everything is for 528 to 548 eV. The edge is where the cross-section first reaches 0.25 Mb, the mean energy is weighted by it, and a peak is a maximum that stands out by 3% of the highest. An initial-state shift is the depth of r²SCAN's 1s level with no hole, less the mean in the perfect cell. For that, the levels of the half of the atoms that lie furthest from the defect are aligned with the perfect cell's. The O is the hydroxyl's, or at a vacancy the one within 4 Å whose level the vacancy changes most, up or down. It's compared with the O at the same site of the perfect film. A film's spectrum would be the mean over all its O. In, Ga and Zn count as bonded to O within 2.65, 2.35 and 2.5 Å, and to H within 2.45, 2.2 and 2.25, and H to O within 1.3. At three sites in r²SCAN with a whole hole, a 3×3×3 mesh in place of the four k-points changed the cross-section by 1% on average, and moved the edge and peaks by at most 0.1 eV, though a faint peak can come or go. No larger cell was tried, and no second code has repeated a spectrum. Six measured peaks of crystalline β-Ga₂O₃, In₂O₃ and Mg(OH)₂ were compared with our nearest ones. On the scale that we had fixed beforehand, from the highest peaks of ZnO and MgO, r²SCAN's with a whole hole were 1.0 eV off on average, or 30% of the peaks' spacing, which misses our bar of 15%. That matched different peaks of MgO, so after seeing the spectra we set the scale here on ZnO alone. On it the miss is 0.5 eV (15%) with a whole hole in either functional, which is no fresh test. Half a hole does as well on the oxides, but gives no separate first peak in the hydroxide. The heights weren't checked, and we found no measured spectrum of a film like these or of a defect. Sites with no such form, which can be most of them, give no value. Two sites that lead to one form count once, and a quantity is over those that have it in all its methods. The methods share their atoms, so they can agree on a difference that is only the sample's scatter."], "members": [{"member": "In:Ga:Zn = 2:1:3, cooled at 10 K/ps", "note": "Over 27 values, with a standard error of about 0.04. In 5, the form leaves a lasting rearrangement of the film. In 7, the form is shallow in r²SCAN, and may ionise in a larger cell.", "r²SCAN, whole hole": 538.46, "r²SCAN, half a hole": 538.59, "LAK, whole hole": 538.43}, {"member": "In:Ga:Zn = 5:1:3, cooled at 10 K/ps", "note": "Over 21 values, with a standard error of about 0.06. In 5, the form is shallow in r²SCAN, and may ionise in a larger cell. In 3, the form relaxes to another structure in HSE06.", "r²SCAN, whole hole": 538.38, "r²SCAN, half a hole": 538.54, "LAK, whole hole": 538.35}], "agreement": {"margin": 0.09, "all methods": {"on_each_member's_sign": {"agree": 2, "disagree": 0}, "on_each_pair's_order": {"agree": 0, "disagree": 0, "too_close_to_tell": 1}}, "r²SCAN, half a hole against r²SCAN, whole hole": {"on_each_member's_sign": {"agree": 2, "disagree": 0}, "on_each_pair's_order": {"agree": 0, "disagree": 0, "too_close_to_tell": 1}, "mean_difference": 0.145, "mean_absolute_difference_as_percent_of_the_mean_size": 0.0, "mean_absolute_difference_in_changes_between_members_as_percent_of_their_mean_size": null}, "LAK, whole hole against r²SCAN, whole hole": {"on_each_member's_sign": {"agree": 2, "disagree": 0}, "on_each_pair's_order": {"agree": 0, "disagree": 0, "too_close_to_tell": 1}, "mean_difference": -0.03, "mean_absolute_difference_as_percent_of_the_mean_size": 0.0, "mean_absolute_difference_in_changes_between_members_as_percent_of_their_mean_size": null}}}]}